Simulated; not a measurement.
{"property": "hyperfine couplings of a paramagnetic defect, as ESR and ENDOR would see them", "host": "4H-SiC", "formula": "SiC", "defect": "Ti on a site of Si next to a vacancy of Si", "symbol": "Ti_Si–v_Si", "charge": -3, "spin_S": "1/2", "lies_on": "the hexagonal site of Si and the quasi-cubic site of Si", "method": "Every coupling is calculated by DFT, and not measured, in the plane-wave PAW program VASP 6.6.1 (a patched build), with the tensors as in Szász, Hornos, Marsman and Gali (Phys. Rev. B 88, 075202). Each is under its method's name: the screened hybrid HSE06; DD-PBE0, an unscreened hybrid with a share of 1/ε∞ = 0.151 of exact exchange (with ε∞ from r²SCAN in our DFT code); the meta-GGA r²SCAN; or the GGA PBEsol. With less exact exchange a trapped carrier tends to spread further. The cell has 160 sites, on r²SCAN's lattice from our DFT code, with the Γ point alone, a cutoff of 400 eV and the PAW files C, Si_GW and Ti_sv. The starting structure and the spin came from an earlier search over sites, shapes and spins, in r²SCAN and HSE06 in our DFT code. HSE06 relaxed it at that spin, aiming at forces under 0.05 eV/Å. Each method was then made self-consistent at that one structure and spin, from HSE06's orbitals. To show the one k-point's error, which is probably smaller in the hybrids, PBEsol was also run on a 2×2×2 Monkhorst–Pack mesh. The contact term includes VASP's perturbative term for the core's polarisation at C and Ti, which VASP finds with a GGA's potential in every method. It leaves out the frozen core's polarisation at Si. The calculation is scalar-relativistic, with no spin–orbit coupling, and so has no g shift and no orbital term. It has no vibrations either. Nuclear spins, moments and abundances are from EasySpin's table, after Stone (IAEA INDC(NDS)-0658 and 0650).", "lab_check": "For nuclei other than transition-metal guests' own, the method passed its check against 73 measured couplings of 45 centres: HSE06's median error in a coupling's size was 7%, with 65 within 30%. DD-PBE0's was 7%, r²SCAN's 10% and PBEsol's 19%. HSE06's median error in 16 measured quadrupole couplings' sizes was 8%, and 58 of 71 centres had the point group of their source's model. Signs weren't checked, and many of the measured values were read from abstracts or from others' tables. Another 8 measured centres have no finished calculation.", "known_error": "In tests in HSE06 on a few centres, the largest coupling of the atom with the most spin changed by up to 7% in a cell twice as large (5 centres, in SiC, AlN, Si₃N₄ and HfO₂), by up to 3% with a higher cutoff and finer grids (9 centres), and by under 1% when relaxed further (10). In the first two of those tests, weaker couplings changed by up to 11% and 6%. All of those were at the Γ point. For five more centres in smaller cells of InGaZnO₄, In₂O₃ and ZnO, three of them at a mean-value point, the higher cutoff and finer grids changed none by over 4%. In narrower gaps the spin reaches further, and the errors are larger: for Se⁺ in Si, in PBEsol, 512 sites on a mesh changed the nearest Si's coupling by about 20%, and a weaker one by over a factor of two. Each PAW file was tested on a few small radicals or free ions, against all-electron X2C in PySCF in the same functional, with the coupling's operator by our own code. Each isotope below has VASP's error in a for the worst test with s-like spin, and for the worst with pure p or d spin, whose a comes from polarisation alone, where there was such a test. Those errors are percentages of the all-electron HSE06 value, and a positive one lies on the side away from zero. With p or d spin, much of r²SCAN's and PBEsol's difference from HSE06 in a is this error in the core's treatment, so b and the atoms' spins compare the functionals more fairly. The field gradients weren't tested in that way. Quadrupole couplings of B, Zn, Ga, Ge and In may be somewhat off. Searching 61 defects again, with three times the random moves, found a lower state at 7 of their 183 stable charges (4%).", "definitions": "Couplings are for H = S·A·I, with the state's whole spin S, and include the sign of the isotope's magnetic moment. The isotropic part a is the contact term. The axial part b is half of the dipolar principal value of largest size, so an axial tensor has a + 2b along its axis and a − b across it. At g = 2, 28.0 MHz splits a line by 1 mT. Vzz is the electric field gradient's principal value of largest size, and η is |Vxx − Vyy|/|Vzz|. In the methods other than HSE06, b and Vzz are from the principal values whose axes lie nearest to HSE06's. An atom's spin is the net spin, in electrons, of all the space that is nearer to it than to any other atom, so a vacancy's is shared among its neighbours. The parts by angular momentum are those within its PAW sphere, which misses much of a diffuse orbital and can take in some of a neighbour's. Places are in Å from the defect's middle. They and the axes are in the Cartesian frame of the primitive cell below. A small v is a vacancy.", "structure_in_HSE06": {"in_words": "One Ti lies on a 4-fold site of Si, with 4 C at 1.85 to 2.19 Å. A 4-fold site of Si is empty, 2.81 Å from the Ti.", "atoms_as_element_x_y_z_spin": ["Ti 0.74 -0.42 1.12 0.01", "C -0.85 0.50 0.94 0.01", "C -2.40 -0.51 -1.78 0.04", "C 0.94 -0.52 -1.71 0.06", "C 0.78 -2.41 0.72 0.00", "C 2.50 0.53 0.72 0.00", "C -0.74 2.39 -1.81 0.70", "C 0.81 -0.46 3.30 0.00"]}, "spin_on_all_atoms_by_element": {"HSE06": {"C": 0.95, "Si": 0.04, "Ti": 0.01}, "DD-PBE0": {"C": 0.94, "Si": 0.05, "Ti": 0.01}, "r²SCAN": {"C": 0.96, "Si": 0.03, "Ti": 0.01}, "PBEsol": {"C": 0.92, "Si": 0.07, "Ti": 0.0}, "PBEsol on the mesh": {"C": 0.92, "Si": 0.08, "Ti": 0.0}}, "isotopes": {"⁴⁷Ti": {"I": "5/2", "γ/2π_MHz/T": -2.404, "Q_barn": 0.302, "natural_abundance_percent": 7.44, "tests_on_radicals": {"with pure d spin": {"all_electron_a_in_HSE06_MHz": 54.8, "VASP's_error_percent": {"HSE06": 21, "r²SCAN": -7}}, "with s-like spin": {"all_electron_a_in_HSE06_MHz": -40.1, "VASP's_error_percent": {"HSE06": -18, "r²SCAN": 28, "PBEsol": -20}}, "VASP's_error_in_b_in_HSE06_percent": 6}}, "¹³C": {"I": "1/2", "γ/2π_MHz/T": 10.708, "natural_abundance_percent": 1.07, "tests_on_radicals": {"with s-like spin": {"all_electron_a_in_HSE06_MHz": 288, "VASP's_error_percent": {"HSE06": 1, "r²SCAN": 9, "PBEsol": 5}}, "with pure p spin": {"all_electron_a_in_HSE06_MHz": 83.2, "VASP's_error_percent": {"HSE06": 5, "r²SCAN": 40, "PBEsol": 19}}, "VASP's_error_in_b_in_HSE06_percent": 3}}, "²⁹Si": {"I": "1/2", "γ/2π_MHz/T": -8.465, "natural_abundance_percent": 4.6832, "tests_on_radicals": {"with s-like spin": {"all_electron_a_in_HSE06_MHz": -416, "VASP's_error_percent": {"HSE06": 1, "r²SCAN": -5, "PBEsol": 2}}, "with pure p spin": {"all_electron_a_in_HSE06_MHz": -145, "VASP's_error_percent": {"HSE06": 3, "r²SCAN": -15, "PBEsol": 8}}, "VASP's_error_in_b_in_HSE06_percent": -1}}}, "about_the_shells": "No symmetry was imposed on the runs. The approximate point group has those of the crystal's operations that keep the nearby atoms within 0.07 Å (0.2 Å in a flexible network, if its bonds match), and the main spins and their couplings within 15%, in HSE06 or on a mesh if one was run. Spins and tensors are averaged over it, since the supercell and its k-point often have less symmetry than the defect. Where they split like nuclei by more than that, the group found is too low. A shell is the nuclei of one element that lie about as far from the defect's middle and whose principal values match within about 5% of the largest, by symmetry or by chance. Its values are their mean, and its place, neighbours and axis are those of one of them. Only the defect's own atoms, those with the most spin and the most strongly coupled are given, and none that lies nearly as close to the defect's image in the next cell. The values are for one frozen structure, whose spin can be gathered on fewer atoms than ESR finds. A real centre that hops or tunnels between like distortions shows their average, and one on another of the host's sites may differ.", "approximate_point_group": "C1", "shells": [{"nucleus": "⁴⁷Ti", "count": 1, "role": "the defect's own", "place_Å": "0.74 -0.42 1.12", "from_the_nearest_atom_with_the_most_spin_Å": 4.32, "neighbours": "4 C at 1.85 to 2.19 Å", "spin_on_each_atom": {"HSE06": 0.006, "DD-PBE0": 0.005, "r²SCAN": 0.005, "PBEsol": 0.001, "PBEsol on the mesh": 0.001}, "spin_in_its_sphere_in_HSE06": {"p": 0.001, "d": 0.005}, "isotropic_a_MHz": {"HSE06": 0.11, "DD-PBE0": 0.08, "r²SCAN": -0.12, "PBEsol": 0.03, "PBEsol on the mesh": 0.07}, "core's_part_of_a_in_HSE06_MHz": 0.28, "axial_b_MHz": {"HSE06": -0.19, "DD-PBE0": -0.19, "r²SCAN": -0.19, "PBEsol": -0.17, "PBEsol on the mesh": -0.11}, "principal_values_in_HSE06_MHz": [0.44, -0.27, 0.15], "axis_of_b_in_HSE06": "-0.43 -0.11 0.89", "quadrupole_coupling_eQVzz/h_MHz": {"HSE06": -47.7, "DD-PBE0": -48.9, "r²SCAN": -47.8, "PBEsol": -50.7, "PBEsol on the mesh": -50.6}, "η_in_HSE06": 0.79}, {"nucleus": "¹³C", "count": 1, "role": "the one with the most spin in HSE06", "place_Å": "-0.74 2.39 -1.81", "neighbours": "3 Si at 1.83 Å", "spin_on_each_atom": {"HSE06": 0.695, "DD-PBE0": 0.657, "r²SCAN": 0.673, "PBEsol": 0.549, "PBEsol on the mesh": 0.533}, "spin_in_its_sphere_in_HSE06": {"s": 0.029, "p": 0.346}, "isotropic_a_MHz": {"HSE06": 126, "DD-PBE0": 114, "r²SCAN": 168, "PBEsol": 89.6, "PBEsol on the mesh": 87.9}, "core's_part_of_a_in_HSE06_MHz": -69.6, "axial_b_MHz": {"HSE06": 60.8, "DD-PBE0": 58.2, "r²SCAN": 60.7, "PBEsol": 48.2, "PBEsol on the mesh": 46.4}, "principal_values_in_HSE06_MHz": [247, 64.9, 64.8], "axis_of_b_in_HSE06": "-0.02 0.95 -0.30"}, {"nucleus": "²⁹Si", "count": 1, "place_Å": "-2.29 3.06 -1.10", "from_the_nearest_atom_with_the_most_spin_Å": 1.83, "neighbours": "4 C at 1.83 to 1.91 Å", "spin_on_each_atom": {"HSE06": 0.008, "DD-PBE0": 0.009, "r²SCAN": 0.004, "PBEsol": 0.012, "PBEsol on the mesh": 0.01}, "spin_in_its_sphere_in_HSE06": {"s": -0.004, "p": -0.008, "d": 0.012}, "isotropic_a_MHz": {"HSE06": 33.4, "DD-PBE0": 29.9, "r²SCAN": 32.6, "PBEsol": 22.5, "PBEsol on the mesh": 20.4}, "axial_b_MHz": {"HSE06": 0.89, "DD-PBE0": 0.77, "r²SCAN": 0.79, "PBEsol": 0.42, "PBEsol on the mesh": 0.38}, "principal_values_in_HSE06_MHz": [35.2, 32.9, 32.1], "axis_of_b_in_HSE06": "-0.18 0.96 -0.23"}, {"nucleus": "²⁹Si", "count": 1, "place_Å": "0.81 3.07 -1.11", "from_the_nearest_atom_with_the_most_spin_Å": 1.83, "neighbours": "4 C at 1.83 to 1.91 Å", "spin_on_each_atom": {"HSE06": 0.01, "DD-PBE0": 0.011, "r²SCAN": 0.007, "PBEsol": 0.013, "PBEsol on the mesh": 0.015}, "spin_in_its_sphere_in_HSE06": {"s": -0.003, "p": -0.008, "d": 0.011}, "isotropic_a_MHz": {"HSE06": 30.9, "DD-PBE0": 27.5, "r²SCAN": 30.2, "PBEsol": 20.6, "PBEsol on the mesh": 19.6}, "axial_b_MHz": {"HSE06": 0.97, "DD-PBE0": 0.84, "r²SCAN": 0.89, "PBEsol": 0.56, "PBEsol on the mesh": 0.55}, "principal_values_in_HSE06_MHz": [32.9, 30.5, 29.4], "axis_of_b_in_HSE06": "0.37 0.92 -0.08"}, {"nucleus": "²⁹Si", "count": 1, "place_Å": "-0.74 2.19 -3.63", "from_the_nearest_atom_with_the_most_spin_Å": 1.83, "neighbours": "4 C at 1.83 to 1.90 Å", "spin_on_each_atom": {"HSE06": 0.008, "DD-PBE0": 0.008, "r²SCAN": 0.004, "PBEsol": 0.009, "PBEsol on the mesh": 0.01}, "spin_in_its_sphere_in_HSE06": {"s": -0.003, "p": -0.008, "d": 0.01}, "isotropic_a_MHz": {"HSE06": 30.8, "DD-PBE0": 27.4, "r²SCAN": 30.2, "PBEsol": 20.7, "PBEsol on the mesh": 20.0}, "axial_b_MHz": {"HSE06": 0.72, "DD-PBE0": 0.58, "r²SCAN": 0.63, "PBEsol": 0.3, "PBEsol on the mesh": 0.31}, "principal_values_in_HSE06_MHz": [32.2, 30.1, 30.0], "axis_of_b_in_HSE06": "0.00 -0.63 0.77"}, {"nucleus": "¹³C", "count": 1, "caution": "Some of these results are doubtful; see the notes after them.", "place_Å": "0.94 -0.52 -1.71", "from_the_nearest_atom_with_the_most_spin_Å": 3.37, "neighbours": "3 Si at 1.80 to 1.82 Å", "spin_on_each_atom": {"HSE06": 0.057, "DD-PBE0": 0.071, "r²SCAN": 0.07, "PBEsol": 0.11, "PBEsol on the mesh": 0.068}, "spin_in_its_sphere_in_HSE06": {"s": 0.003, "p": 0.031}, "isotropic_a_MHz": {"HSE06": 14.6, "DD-PBE0": 15.6, "r²SCAN": 20.0, "PBEsol": 19.8, "PBEsol on the mesh": 11.5}, "core's_part_of_a_in_HSE06_MHz": -6.23, "axial_b_MHz": {"HSE06": 5.78, "DD-PBE0": 6.98, "r²SCAN": 7.0, "PBEsol": 10.0, "PBEsol on the mesh": 5.99}, "principal_values_in_HSE06_MHz": [26.1, 8.8, 8.74], "axis_of_b_in_HSE06": "-0.68 0.72 0.13", "notes_on_the_results": {"caution": ["Between the one k-point and the mesh, PBEsol differs by over a third in this shell's largest hyperfine coupling, so every method is rough there."]}}, {"nucleus": "¹³C", "count": 1, "place_Å": "-2.28 4.86 -1.74", "from_the_nearest_atom_with_the_most_spin_Å": 2.91, "neighbours": "4 Si at 1.88 to 1.91 Å", "spin_on_each_atom": {"HSE06": 0.045, "DD-PBE0": 0.047, "r²SCAN": 0.047, "PBEsol": 0.05, "PBEsol on the mesh": 0.04}, "spin_in_its_sphere_in_HSE06": {"s": 0.003, "p": 0.027}, "isotropic_a_MHz": {"HSE06": 15.2, "DD-PBE0": 13.6, "r²SCAN": 18.1, "PBEsol": 10.7, "PBEsol on the mesh": 13.3}, "core's_part_of_a_in_HSE06_MHz": -5.52, "axial_b_MHz": {"HSE06": 5.28, "DD-PBE0": 5.47, "r²SCAN": 5.6, "PBEsol": 5.67, "PBEsol on the mesh": 4.37}, "principal_values_in_HSE06_MHz": [25.8, 10.1, 9.85], "axis_of_b_in_HSE06": "-0.30 0.94 -0.14"}, {"nucleus": "¹³C", "count": 1, "place_Å": "0.81 4.87 -1.75", "from_the_nearest_atom_with_the_most_spin_Å": 2.92, "neighbours": "4 Si at 1.88 to 1.91 Å", "spin_on_each_atom": {"HSE06": 0.034, "DD-PBE0": 0.034, "r²SCAN": 0.034, "PBEsol": 0.033, "PBEsol on the mesh": 0.035}, "spin_in_its_sphere_in_HSE06": {"s": 0.003, "p": 0.018}, "isotropic_a_MHz": {"HSE06": 18.1, "DD-PBE0": 16.9, "r²SCAN": 19.6, "PBEsol": 14.6, "PBEsol on the mesh": 16.8}, "core's_part_of_a_in_HSE06_MHz": -3.44, "axial_b_MHz": {"HSE06": 3.62, "DD-PBE0": 3.62, "r²SCAN": 3.74, "PBEsol": 3.43, "PBEsol on the mesh": 3.54}, "principal_values_in_HSE06_MHz": [25.4, 14.7, 14.4], "axis_of_b_in_HSE06": "0.28 0.95 -0.14"}], "agreement_between_methods": {"about": "Each is against HSE06. The overlap is 1 − Σ|s − s′|/Σ(|s| + |s′|) over all atoms, and is 1 where their spins are the same. The counts and the mean are over the shells above that have a principal value of 5 MHz or more in HSE06, and the mean is of the changes' sizes, in the principal value whose axis lies nearest to that of HSE06's largest.", "DD-PBE0": {"overlap_of_the_atoms'_spins": 0.96, "shells_with_the_same_sign_of_a": "7 of 7", "same_strongest_shell": true, "mean_change_in_the_largest_principal_value_percent": 9}, "r²SCAN": {"overlap_of_the_atoms'_spins": 0.96, "shells_with_the_same_sign_of_a": "7 of 7", "same_strongest_shell": true, "mean_change_in_the_largest_principal_value_percent": 11}, "PBEsol": {"overlap_of_the_atoms'_spins": 0.85, "shells_with_the_same_sign_of_a": "7 of 7", "same_strongest_shell": true, "mean_change_in_the_largest_principal_value_percent": 30}}, "host_crystal": {"space_group": "P6_3mc", "primitive_cell_Å": ["3.0779 0.0000 0.0000", "-1.5390 2.6655 0.0000", "0.0000 0.0000 10.0772"], "supercell_matrix": [[0, 4, 0], [2, -1, -1], [-5, -2, 0]], "nearest_image_Å": 12.3}, "run_times": ["a rough start in PBEsol or PBEsol+U, an HSE06 relaxation, and the couplings in HSE06 and then in the three other methods, and in PBEsol on a mesh, in VASP (159 atoms): 2,713 s on 16 vCPUs (AMD EPYC)."]}